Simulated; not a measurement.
{"material": "amorphous In₁₉Sn₁₁Se₇₀", "nominal_atomic_percent": {"In": 19.0, "Se": 70.0, "Sn": 11.0}, "how_its_cells_were_made": "A learned potential (a NEP) cooled 6 melts of about 99 atoms (starting temperature 1200 K) at 2.1 to 6.3 K/ps, under 0.3 GPa, and another, PET-MAD, annealed them. VASP, in r²SCAN+rVV10 without spin, then relaxed each glass's atoms and volume at 0 K. The melts were cooled under a load, which was chosen to bring six trial glasses near their measured densities. So fast a quench leaves more disorder than a real glass has, and the composition may really crystallise or unmix.", "remarks": ["Some of these results are doubtful; see the notes after them."], "cell": "Number 4 of 5. One cell's values scatter about the glass's.", "atoms_in_the_cell": {"In": 18, "Se": 68, "Sn": 11}, "structure": {"method": "A learned potential's quench, last relaxed in r²SCAN+rVV10 by our DFT code.", "cubic_cell_side_angstrom": 14.157, "positions_angstrom": {"In": [[1.97, 1.01, 7.55], [0.11, 5.26, 6.42], [10.78, 9.44, 1.47], [11.67, 7.8, 12.32], [3.0, 13.86, 11.21], [1.52, 6.92, 10.12], [13.29, 0.25, 12.55], [9.62, 12.93, 8.45], [5.53, 14.09, 8.53], [10.46, 6.11, 5.1], [9.47, 0.96, 12.21], [10.09, 13.86, 1.28], [9.11, 10.26, 5.36], [8.6, 4.68, 2.25], [3.44, 10.1, 9.61], [3.61, 7.67, 12.89], [4.21, 6.75, 2.7], [10.73, 5.55, 8.83]], "Se": [[0.45, 2.61, 1.9], [2.47, 7.86, 1.09], [8.89, 4.76, 7.05], [4.96, 11.39, 1.07], [2.9, 5.36, 11.81], [11.65, 8.08, 3.55], [0.46, 0.38, 1.02], [2.67, 1.96, 5.26], [7.2, 2.53, 1.94], [7.0, 3.42, 10.33], [1.03, 6.67, 4.45], [2.04, 9.59, 7.51], [6.47, 1.83, 6.65], [11.25, 13.75, 10.75], [4.3, 0.31, 13.47], [9.81, 0.97, 3.47], [8.91, 8.39, 7.1], [7.73, 12.16, 6.58], [9.62, 7.14, 10.53], [6.24, 7.31, 1.04], [13.72, 0.42, 8.25], [5.1, 4.98, 8.02], [10.18, 0.93, 6.91], [8.54, 12.99, 13.54], [4.87, 12.13, 10.44], [12.29, 9.92, 10.73], [4.45, 9.0, 4.3], [2.29, 12.55, 7.28], [11.69, 11.32, 7.71], [5.85, 0.19, 3.62], [7.81, 0.24, 9.85], [12.18, 6.8, 7.06], [4.98, 3.28, 1.39], [8.06, 6.6, 4.01], [2.32, 7.24, 7.7], [1.88, 9.17, 11.51], [8.61, 11.0, 10.19], [5.96, 8.41, 12.12], [1.44, 10.62, 3.36], [12.69, 11.82, 13.73], [0.55, 5.37, 2.56], [4.51, 4.85, 4.36], [1.24, 4.15, 8.49], [13.13, 8.44, 0.32], [0.5, 2.41, 11.66], [6.21, 5.97, 9.76], [11.86, 11.9, 1.77], [8.92, 6.29, 0.25], [3.69, 1.58, 9.47], [12.79, 3.21, 5.78], [11.04, 4.33, 3.18], [4.45, 2.68, 13.36], [9.49, 9.35, 13.4], [11.53, 11.17, 5.39], [5.85, 8.55, 6.15], [5.68, 8.54, 9.77], [13.31, 6.12, 10.88], [11.09, 3.25, 9.96], [11.04, 5.41, 13.71], [2.64, 13.82, 1.43], [4.54, 12.25, 6.76], [8.44, 3.36, 12.17], [0.81, 12.67, 11.53], [4.94, 12.32, 4.25], [8.45, 10.56, 2.86], [1.83, 12.86, 3.94], [11.44, 1.53, 14.05], [13.74, 13.61, 4.35]], "Sn": [[0.28, 1.92, 4.4], [10.25, 9.32, 9.12], [0.43, 4.85, 12.93], [6.29, 5.94, 5.85], [8.03, 0.22, 5.19], [12.36, 6.28, 1.76], [10.45, 11.48, 12.14], [2.31, 10.7, 0.77], [6.15, 9.55, 2.28], [13.5, 2.67, 9.32], [8.49, 2.39, 8.27]]}}, "density": {"method": "The volume that VASP's r²SCAN+rVV10 gave after the learned potential's quench.", "known_error": "It was about 4% under the measured density in 32 chalcogenide glasses and films.", "g_per_cm3": 5.12}, "thermal_conductivity": {"method": "Calculated by the harmonic theory of Allen and Feldman, in r²SCAN+rVV10 without spin, by our plane-wave PAW DFT code. That relaxed the cell's atoms again at its volume, to 0.003 eV/Å, and found its force constants by perturbation theory, at 300 eV and Γ. They were interpolated to 4×4×4 wavevectors, with the long-ranged forces of the Born charges. A mode's diffusivity sums its couplings to the others by the heat flux, and we gave that sum's delta function a Gaussian's standard deviation of 0.41 meV, which is four spacings of the lower half of the modes. The modes have Bose–Einstein statistics, and the structure is frozen at every temperature. Anharmonicity, the long free paths of sound waves, any electrons' heat and a film's interfaces are left out.", "known_error": "It usually reads low, and it failed its check on changes. For about 35 chalcogenide glasses and films at room temperature, it gave a median of about 0.75 of the measured value, and 0.6 to 1.15 for eight in ten. Most bulk selenides read about 0.7, as did Ge₂Sb₂Te₅, the best-measured film, while one laboratory's films and two Te-rich glasses mostly read high. It followed the changes among bulk Ge–Ga–Se glasses, but among like tellurides it did worse than assuming none. Other temperatures are unchecked, and many such glasses soften or crystallise below 600 K.", "at_300_k_w_per_m_k": 0.18, "along_x_y_and_z_at_300_k_w_per_m_k": [0.139, 0.2, 0.202], "by_temperature_w_per_m_k": {"100 K": 0.159, "150 K": 0.171, "200 K": 0.176, "250 K": 0.179, "300 K": 0.18, "400 K": 0.182, "500 K": 0.182, "600 K": 0.183}}, "dielectric_response": {"method": "Perturbation theory in r²SCAN+rVV10 by our DFT code, on one shifted k-point, with the ions' part from the harmonic modes at Γ. One soft mode can dominate that part in a cell.", "known_error": "These weren't checked against measurements, and defect levels in a quenched cell's gap can inflate them. In 99 chalcogenide cells the electronic constant was a median 6% above that of a method in VASP, and the static one 9%. In this cell, the program warned that the k-points may be too few for this response.", "electronic_dielectric_constant": 8.6, "static_dielectric_constant": 17.4, "mean_born_charges_e": {"In": 3.11, "Se": -1.33, "Sn": 3.15}}, "notes_on_the_results": {"remarks": ["5 of the 6 melts showed Bragg peaks at first, and ended amorphous only when cooled again, faster.", "1 of the 6 melts ended with crystallites or stacked layers, and is left out."]}, "run_times": ["r²SCAN+rVV10 relaxation, perturbation theory with a field and Allen–Feldman sums in our DFT code (97 atoms): 808 s on 16 vCPUs (AMD EPYC)."]}